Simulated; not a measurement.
{"material": "amorphous Hf₀.₇Si₀.₃O₁.₄₅N₀.₃₆ on 4H-SiC", "family": "amorphous insulators on GaN and silicon carbide", "design": {"channel": "4H-SiC", "host": "Hf", "guest": "Si", "share": 0.3, "nitrogen": 0.2}, "what": "one cell of amorphous Hf₀.₇Si₀.₃O₁.₄₅N₀.₃₆", "formula": "Hf26N14O53Si11", "method": "Quenched from the melt with the learned potential PET-MAD, which also gave the vibrations, and relaxed with its cell in r²SCAN (our DFT code). The gap with vibrations is from one snapshot, so its difference from the gap at rest is noisy. A gap is at Γ. It passes over one filled level for every 20 anions, and up to as many empty ones that are spread over fewer than ten atoms. The optical permittivity is from r²SCAN in VASP.", "check_against_measurements": {"summary": "Barriers for holes were compared with 18 photoemission values from three groups, mostly of simple oxides on GaN. A change of insulator within one group's values was 0.63 eV off, against 1.03 eV for predicting no change, but among the metal oxides alone it was hardly better than predicting no change. Barriers for electrons failed the same check (1.6 eV off, no better than no change), and oxynitrides, the interface's own dipole and the other properties are unchecked.", "properties": {"barrier for holes": {"bar": "missed, with an error in a change of 0.63 eV, where 0.5 was allowed and predicting no change gives 1.03", "least_change_taken_as_resolved": "0.65 eV"}}, "failed": {"barrier for electrons": "an error in a change of 1.63 eV, against a bar of 0.50 and 1.60 for predicting no change"}}, "known_limit": "Against 12 measured cases on GaN and SiC, ten of this method's conduction edges were within about 0.8 eV, as often high as low. MgO's was about 3 eV too low, and that of an oxide of Al and Ti 1.5 eV too high. So a change in the barrier for electrons between insulators was no better than predicting none.", "caveats": ["By our own rule, a cell is partly crystallised if its cations' strongest Bragg peak is over half a perfect crystal's. Glassy ones have 0.15 to 0.4 of it, and some lie between.", "The hybrid's gaps of these glasses can miss those of real films by about 2 eV either way. Silica's is 9.9 eV against a measured 8.9 (Afanas'ev and Stesmans, 2000), and MgO's barriers on GaN are 2.3 eV for holes and 0.1 for electrons, against a measured 1.2 and 2.8 (Supardan and colleagues, 2019)."], "quench_ps": 13.8, "partly_crystallised": false, "density_g_cm3": 7.157, "optical_permittivity_zz": 3.952, "gap_ev": {"r2scan": 4.014, "hse06": 4.904, "dielectric_dependent_pbe0": 5.683, "dielectric_dependent_pbe0_with_vibrations": 5.543}, "cations": {"Hf": {"anions_around": 6.0, "median_bond_angstrom": 2.106}, "Si": {"anions_around": 4.0, "median_bond_angstrom": 1.663}}, "largest_force_left_ev_angstrom": 0.038, "structure_from_learned_potential": {"lattice_angstrom": [[11.134, 0.0, 0.0], [0.0, 11.134, 0.0], [0.0, 0.0, 11.134]], "sites_fractional": [["Hf", 0.52, 0.7191, 0.8444], ["Hf", 0.3794, 0.2071, 0.0292], ["O", 0.2438, 0.0826, 0.078], ["O", 0.1536, 0.7569, 0.7385], ["O", 0.9233, 0.8835, 0.4847], ["O", 0.1871, 0.7062, 0.2905], ["N", 0.0673, 0.3603, 0.082], ["Hf", 0.7674, 0.8372, 0.1489], ["O", 0.6707, 0.6548, 0.5228], ["Si", 0.5956, 0.5716, 0.0979], ["Hf", 0.986, 0.8818, 0.953], ["O", 0.4965, 0.0, 0.2892], ["Si", 0.7866, 0.1223, 0.2533], ["Si", 0.5759, 0.2824, 0.1649], ["Hf", 0.2791, 0.9222, 0.9795], ["Hf", 0.4475, 0.0056, 0.4603], ["O", 0.5956, 0.8485, 0.0818], ["O", 0.5102, 0.629, 0.2052], ["O", 0.8157, 0.816, 0.9515], ["N", 0.7554, 0.0228, 0.1407], ["O", 0.7249, 0.252, 0.7373], ["Hf", 0.6072, 0.0188, 0.997], ["Hf", 0.8231, 0.6288, 0.929], ["O", 0.4345, 0.301, 0.2061], ["Si", 0.6741, 0.3295, 0.3916], ["O", 0.1972, 0.2103, 0.2864], ["N", 0.9146, 0.1943, 0.1997], ["Si", 0.6718, 0.1507, 0.6393], ["O", 0.7311, 0.6299, 0.092], ["O", 0.9847, 0.5845, 0.9976], ["O", 0.8421, 0.4821, 0.8203], ["O", 0.0176, 0.0891, 0.5545], ["O", 0.5882, 0.9145, 0.5106], ["O", 0.9472, 0.8069, 0.1434], ["Hf", 0.8646, 0.1557, 0.9959], ["O", 0.9523, 0.6819, 0.791], ["Hf", 0.9332, 0.5006, 0.4296], ["Hf", 0.9766, 0.3843, 0.9], ["O", 0.2633, 0.3652, 0.4569], ["O", 0.3586, 0.8496, 0.1161], ["N", 0.9748, 0.2134, 0.848], ["N", 0.9382, 0.6409, 0.5384], ["Si", 0.338, 0.2914, 0.5584], ["Hf", 0.5127, 0.5459, 0.5453], ["O", 0.1971, 0.5754, 0.0606], ["O", 0.5363, 0.1077, 0.6691], ["O", 0.2415, 0.4371, 0.2387], ["Hf", 0.732, 0.8232, 0.4833], ["O", 0.006, 0.0385, 0.0316], ["O", 0.2014, 0.7503, 0.524], ["O", 0.4251, 0.038, 0.9277], ["O", 0.6049, 0.4308, 0.1403], ["O", 0.1248, 0.4514, 0.8184], ["Hf", 0.3754, 0.096, 0.754], ["O", 0.0469, 0.3736, 0.3707], ["Hf", 0.1415, 0.6368, 0.8781], ["Hf", 0.3035, 0.4032, 0.8134], ["O", 0.2087, 0.0351, 0.8173], ["N", 0.1389, 0.7941, 0.9886], ["N", 0.3775, 0.6007, 0.4224], ["Hf", 0.4862, 0.8339, 0.2317], ["O", 0.6893, 0.659, 0.8055], ["N", 0.5561, 0.4277, 0.4041], ["Hf", 0.0724, 0.6768, 0.1586], ["O", 0.9642, 0.5583, 0.2516], ["O", 0.4026, 0.1809, 0.4903], ["O", 0.6496, 0.4697, 0.6568], ["O", 0.2582, 0.2329, 0.67], ["O", 0.7952, 0.4128, 0.3511], ["Hf", 0.9986, 0.7834, 0.6356], ["Si", 0.279, 0.7181, 0.4031], ["Hf", 0.088, 0.1126, 0.1875], ["Si", 0.1838, 0.3408, 0.3394], ["O", 0.5996, 0.8817, 0.8425], ["N", 0.5637, 0.1909, 0.0488], ["O", 0.7561, 0.0335, 0.6345], ["O", 0.4036, 0.4046, 0.6325], ["N", 0.6907, 0.2557, 0.5239], ["N", 0.9658, 0.938, 0.7746], ["O", 0.834, 0.3433, 0.0245], ["O", 0.0493, 0.01, 0.3249], ["O", 0.3125, 0.5821, 0.8255], ["Hf", 0.7964, 0.598, 0.6633], ["Hf", 0.7665, 0.9282, 0.7801], ["Hf", 0.4306, 0.4828, 0.2887], ["Si", 0.2015, 0.4306, 0.0886], ["N", 0.6726, 0.2306, 0.2728], ["O", 0.3455, 0.9588, 0.6152], ["O", 0.465, 0.688, 0.6692], ["O", 0.3696, 0.8369, 0.3871], ["N", 0.7481, 0.0651, 0.8968], ["O", 0.3635, 0.8239, 0.8431], ["Hf", 0.3138, 0.7907, 0.6671], ["Hf", 0.0536, 0.093, 0.736], ["N", 0.3038, 0.3725, 0.9977], ["O", 0.8264, 0.0636, 0.3841], ["Hf", 0.916, 0.3778, 0.1801], ["O", 0.8579, 0.4239, 0.5896], ["Si", 0.736, 0.3541, 0.6339], ["Si", 0.9587, 0.0192, 0.4401], ["O", 0.8026, 0.792, 0.6544], ["O", 0.4049, 0.2479, 0.8457], ["O", 0.5273, 0.5956, 0.9742], ["O", 0.691, 0.8033, 0.3055]]}, "structure_after_r2scan": {"lattice_angstrom": [[11.443, 0.138, 0.121], [0.138, 10.959, 0.029], [0.121, 0.029, 11.094]], "sites_fractional": [["Hf", 0.5295, 0.7328, 0.8472], ["Hf", 0.3753, 0.2062, 0.0028], ["O", 0.2412, 0.0945, 0.0618], ["O", 0.1485, 0.7623, 0.7373], ["O", 0.9323, 0.8804, 0.4751], ["O", 0.192, 0.6993, 0.2931], ["N", 0.071, 0.3329, 0.0972], ["Hf", 0.763, 0.8386, 0.1532], ["O", 0.6769, 0.6644, 0.5326], ["Si", 0.5861, 0.5793, 0.0996], ["Hf", 0.9872, 0.8694, 0.9576], ["O", 0.4775, 0.0057, 0.2833], ["Si", 0.7869, 0.1271, 0.2472], ["Si", 0.575, 0.2942, 0.1558], ["Hf", 0.2681, 0.9299, 0.9684], ["Hf", 0.4325, 0.997, 0.4562], ["O", 0.5924, 0.8594, 0.0928], ["O", 0.4983, 0.63, 0.2112], ["O", 0.8091, 0.8245, 0.954], ["N", 0.7548, 0.0276, 0.1344], ["O", 0.7332, 0.235, 0.7236], ["Hf", 0.6107, 0.0267, 0.9955], ["Hf", 0.8234, 0.6324, 0.9404], ["O", 0.4458, 0.3299, 0.2131], ["Si", 0.6801, 0.3359, 0.3825], ["O", 0.202, 0.2033, 0.2902], ["N", 0.9087, 0.199, 0.1933], ["Si", 0.6754, 0.1385, 0.6256], ["O", 0.7127, 0.6473, 0.0958], ["O", 0.9306, 0.5287, 0.0423], ["O", 0.8574, 0.4982, 0.8119], ["O", 0.0113, 0.0866, 0.549], ["O", 0.5785, 0.9162, 0.4908], ["O", 0.9386, 0.7878, 0.1358], ["Hf", 0.8696, 0.1489, 0.9909], ["O", 0.9771, 0.6922, 0.8674], ["Hf", 0.9502, 0.4822, 0.4446], ["Hf", 0.9715, 0.3857, 0.8973], ["O", 0.3138, 0.3577, 0.4295], ["O", 0.3516, 0.857, 0.1033], ["N", 0.9788, 0.212, 0.8429], ["N", 0.9579, 0.6209, 0.5622], ["Si", 0.3324, 0.3031, 0.5675], ["Hf", 0.5242, 0.551, 0.5561], ["O", 0.1637, 0.5643, 0.0593], ["O", 0.5489, 0.0974, 0.6727], ["O", 0.2367, 0.4366, 0.2353], ["Hf", 0.7352, 0.8414, 0.4943], ["O", 0.0125, 0.0326, 0.0322], ["O", 0.1869, 0.7649, 0.5227], ["O", 0.4287, 0.0326, 0.9228], ["O", 0.6201, 0.4355, 0.1181], ["O", 0.1192, 0.4637, 0.8383], ["Hf", 0.3912, 0.063, 0.7431], ["O", 0.0867, 0.3746, 0.4209], ["Hf", 0.1506, 0.6466, 0.881], ["Hf", 0.2875, 0.4027, 0.7985], ["O", 0.2142, 0.0373, 0.7971], ["N", 0.1453, 0.7966, 1.0], ["N", 0.3734, 0.6153, 0.4551], ["Hf", 0.4651, 0.8396, 0.2196], ["O", 0.6955, 0.6608, 0.8137], ["N", 0.5695, 0.4447, 0.4015], ["Hf", 0.0696, 0.6705, 0.1751], ["O", 0.9797, 0.5464, 0.272], ["O", 0.3708, 0.1595, 0.5497], ["O", 0.6514, 0.4642, 0.6619], ["O", 0.2176, 0.3082, 0.6559], ["O", 0.8087, 0.4057, 0.3495], ["Hf", 0.0095, 0.7845, 0.6178], ["Si", 0.2721, 0.7242, 0.4089], ["Hf", 0.0859, 0.1362, 0.1738], ["Si", 0.2009, 0.3362, 0.3427], ["O", 0.6052, 0.8926, 0.8423], ["N", 0.5501, 0.1977, 0.044], ["O", 0.7517, 0.0103, 0.6169], ["O", 0.4157, 0.4038, 0.6316], ["N", 0.6845, 0.2523, 0.5143], ["N", 0.9674, 0.9377, 0.7771], ["O", 0.833, 0.3292, 0.0109], ["O", 0.0466, 0.0214, 0.3121], ["O", 0.3002, 0.5881, 0.7857], ["Hf", 0.7936, 0.5955, 0.6614], ["Hf", 0.7774, 0.9273, 0.786], ["Hf", 0.424, 0.4848, 0.312], ["Si", 0.1936, 0.418, 0.0889], ["N", 0.6721, 0.2383, 0.2623], ["O", 0.3606, 0.9241, 0.6152], ["O", 0.4833, 0.6843, 0.6817], ["O", 0.353, 0.844, 0.3774], ["N", 0.7489, 0.0705, 0.8921], ["O", 0.3618, 0.8231, 0.8366], ["Hf", 0.3126, 0.7534, 0.6673], ["Hf", 0.0545, 0.0901, 0.7294], ["N", 0.2973, 0.3752, 0.9885], ["O", 0.8266, 0.0645, 0.3789], ["Hf", 0.9041, 0.3888, 0.1692], ["O", 0.8509, 0.4132, 0.587], ["Si", 0.7322, 0.3447, 0.6269], ["Si", 0.96, 0.0215, 0.4287], ["O", 0.823, 0.7844, 0.659], ["O", 0.3762, 0.2331, 0.8189], ["O", 0.5155, 0.6113, 0.9793], ["O", 0.7326, 0.8063, 0.3212]]}, "run_times": ["r²SCAN and HSE06 on the channel's crystal in our DFT code (8 atoms): 8 s on 16 vCPUs (Intel Xeon).", "melt, quench and vibrations of the glass with PET-MAD, 6 runs (104 atoms): 2,120 to 2,513 s each on 4 vCPUs (AMD EPYC).", "r²SCAN relaxation of the glass in our DFT code, 6 runs (104 atoms): 270 to 1,382 s each on 16 vCPUs (Intel Xeon).", "levels of the glass in our DFT code, once with HSE06 and twice with dielectric-dependent PBE0, 6 runs (104 atoms): 652 to 1,276 s each on 16 vCPUs (Intel Xeon).", "melt and quench of the insulator on the channel with PET-MAD, 10 runs (283 atoms): 1,268 to 1,896 s each on 16 vCPUs (AMD EPYC).", "r²SCAN relaxation of the stack in our DFT code, 10 runs (379 atoms): 259 to 612 s each on 16 vCPUs (Intel Xeon)."]}